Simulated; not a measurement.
{"formula": "Cs4Mn3F10", "space_group": "I4/mmm", "property": "relaxed structure and formation energy", "method": {"name": "r²SCAN+U (U = 1.7 eV on Mn)", "program": "dft", "known_error": "On oxides and halides with a U in our tests, it missed measured formation enthalpies by 0.03 eV per atom and volumes by 1% on average. Its competing phases and elements may have used any of our builds. Put on one zero, their energies agreed within 0.13 meV per atom in nine of ten, but about one magnetic run in fifty ended in another state."}, "notes": ["A learned potential took the relaxation's first steps, and DFT finished it. No distortion of lower symmetry was looked for, except any that an order of spins or orbitals brings, so the crystal may be unstable against one.", "The hull is built from a list of measured and predicted phases of these elements, in the same method. Most of those were relaxed by a learned potential and then loosely by DFT, which in a few left the potential's cell as it was.", "The energies of the metals with a U, and of O₂, F₂ and Cl₂, each have a shift that is fitted to measured formation enthalpies.", "In our tests on fluorides of Cr and Co, the method favoured the metal's higher valence by about 0.2 eV per metal atom, which bears on the energy above the hull.", "A label such as Cs1 counts that element's sites, in the structure's order.", "The formation energy is relative to bcc Cs, Mn's fitted energy and F₂'s fitted energy.", "Our list of phases has no other structure of this formula, so none was compared.", "Its gap is called direct or indirect in the zone of the magnetic cell, which is twice as large as the crystal's primitive cell and folds its bands.", "In our tests on five chlorides and bromides, the gap in r²SCAN with a U was up to 1.5 eV too narrow. We have tested no fluoride, whose gap may be several eV too narrow.", "r²SCAN+U can choose the wrong magnetic order, or give one to a crystal that really has none."], "values": {"formation_energy_eV_per_atom": -3.014, "energy_above_hull_meV_per_atom": 1, "band_gap_eV": 4.64, "gap_is_direct": false, "least_direct_gap_eV": 4.75, "density_g_per_cm3": 4.89, "volume_Å3_per_atom": 17.71, "magnetic_order": "antiferromagnetic", "kind_of_order_is_decided_in_this_method": true, "net_moment_μB_per_formula_unit": 0.0, "dimensions_of_bonding": 3, "is_polar": false, "nearest_neighbours_Å": {"Mn–F": 2.09, "Cs–F": 3.06}, "neighbours": {"Cs1": "9 F (4 at 3.06, 4 at 3.07 and 1 at 3.08 Å)", "Cs2": "12 F (8 at 3.07 and 4 at 3.08 Å) [CsF₁₂ cuboctahedron]", "Mn1 and Mn2": "6 F at 2.09 to 2.17 Å [MnF₆ octahedron]", "F1, F2 and F4": "2 Mn at 2.16 to 2.17 Å (179 to 180° apart) and 4 Cs at 3.06 to 3.08 Å", "F3": "1 Mn at 2.09 Å and 5 Cs (4 at 3.07 and 1 at 3.08 Å)"}, "shortest_distances_of_other_pairs_Å": {"Cs–Mn": 3.75}, "lowest_mixture_of_other_formulas": [{"formula": "CsMnF3", "space_group": "P6_3/mmc", "share_of_atoms": 0.588, "formation_energy_eV_per_atom": -3.022, "structure_is_from": "the Materials Project"}, {"formula": "Cs2MnF4", "space_group": "I4/mmm", "share_of_atoms": 0.412, "formation_energy_eV_per_atom": -3.004, "structure_is_from": "the Materials Project"}], "energy_above_that_mixture_meV_per_atom": 1}, "structure": {"cell": {"a": 4.336, "c": 32.035}, "sites": [["Cs", "4e", 0, 0, 0.2966], ["Cs", "4e", 0, 0, 0.4323], ["Mn", "2a", 0, 0, 0], ["Mn", "4e", 0, 0, 0.1352], ["F", "4c", 0, 0.5, 0], ["F", "4e", 0, 0, 0.0675], ["F", "4e", 0, 0, 0.2005], ["F", "8g", 0, 0.5, 0.1358]], "relaxed_in": "r²SCAN+U (U = 1.7 eV on Mn)", "before_relaxation": {"source": "a calculated one from the Alexandria database", "space_group": "I4/mmm", "cell": {"a": 4.398, "c": 32.477}, "sites": [["Cs", "4e", 0, 0, 0.2968], ["Cs", "4e", 0, 0, 0.4323], ["Mn", "2a", 0, 0, 0], ["Mn", "4e", 0, 0, 0.1354], ["F", "4c", 0, 0.5, 0], ["F", "4e", 0, 0, 0.0676], ["F", "4e", 0, 0, 0.2009], ["F", "8g", 0, 0.5, 0.1358]]}}, "notes_on_the_results": {"notes": ["Through its 6 F, Mn1 shares corners with 6 Mn (Mn–F–Mn 180°). Through its 6 F, Mn2 shares corners with 5 Mn (Mn–F–Mn 179 to 180°). That count leaves out Cs.", "The relaxed crystal is itself among the listed phases, one from Alexandria.", "Occupations of the d shells' natural orbitals, out of 1 for each spin, with U = 1.7 eV on Mn: Mn1, majority 1.00 × 3, 0.99 × 2 and minority 0.07 × 2, 0.02 × 3; Mn2, majority 1.00 × 3, 0.99 × 2 and minority 0.07 × 2, 0.03 × 2, 0.02."]}, "run_times": {"relaxation_and_ground_state": ["The learned potential PET-OMat, first guess at the structure, which DFT may not use (17 atoms): 9 s on 4 vCPUs (AMD EPYC).", "r²SCAN+U single point, 9 runs (spin-polarised): from 22 s (17 atoms, 25 k-points, light settings) to 52 s (17 atoms, 72 k-points, light settings) on 4 vCPUs (Intel Xeon), summing to 5.1 min.", "r²SCAN+U single point, 6 runs (spin-polarised): from 11 s (17 atoms, 144 k-points) to 34 s (34 atoms, 72 k-points) on 16 vCPUs (Intel Xeon), summing to 2.0 min.", "r²SCAN+U relaxation (17 atoms, 49 k-points, spin-polarised, 5 steps): 18 s on 16 vCPUs (Intel Xeon).", "r²SCAN+U single point with band energies, 2 runs (34 atoms, 72 k-points, spin-polarised): 46 s (bands at 21 k-points) and 94 s (bands at 37 k-points) on 16 vCPUs (Intel Xeon).", "Together these used 95 vCPU-minutes."]}}